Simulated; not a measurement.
{"formula": "Nb2N", "space_group": "Pnnm", "property": "Bader charges", "method": {"name": "r²SCAN, with Bader's analysis of the density", "program": "our DFT code", "known_error": "In our tests on over 100 crystals, our DFT code's and VASP's mean charges of an element differed by 0.01 e in the median, and by about 0.3 e at most, in perchlorates, where our DFT code's match a calculation with all the electrons."}, "notes": ["A Bader charge is not an oxidation state: in a salt it's usually smaller, and in an alloy it also counts how the atoms share the space.", "Our own script averages the atoms' charges, and gives any maximum of the density on a bond between two like atoms of a non-metal or metalloid to those atoms.", "Electrons between the atoms, as in an electride, count as an atom's unless the density has a maximum there."], "structure": {"cell": {"a": 4.916, "b": 5.42, "c": 3.031}, "sites": [["Nb", "4g", 0.2413, 0.3382, 0], ["N", "2a", 0, 0, 0]], "relaxed_in": "r²SCAN", "starting_structure": "a calculated one from the Open Quantum Materials Database"}, "values": {"mean_charges_e": {"Nb": 0.88, "N": -1.76}, "mean_basin_volumes_Å3": {"Nb": 15.2, "N": 9.9}}, "ground_state": {"method": "r²SCAN", "program": "our DFT code", "energy_above_hull_meV_per_atom": 37, "magnetic_order": "none"}, "notes_on_the_results": {"notes": ["The remaining notes are on the crystal's structure and ground state.", "The crystal lies 37 meV per atom above another structure of this formula, one from the Materials Project in space group P-31m."]}, "run_times": {"this_property": ["Our DFT code, r²SCAN single point with Bader charges (6 atoms, 1,092 k-points): 15 s on 4 vCPUs (AMD EPYC)."]}}